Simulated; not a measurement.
{"formula": "FeNi3Al", "space_group": "C2/m", "property": "orbital make-up of the electronic states", "method": {"name": "r²SCAN, with Löwdin's projections of the states", "program": "our DFT code", "known_error": "In our tests on 61 crystals, our DFT code and VASP agreed within 0.05 eV on a centre and 1 point on a share nine times in ten, but another choice of orbitals often changes a share by 10 to 60% of itself, and typically moves a centre by 0.1 eV, or by 0.3 for an early metal's d and 0.7 for a metal's p."}, "notes": ["Our DFT code projects the states on free atoms' orbitals, made orthogonal by Löwdin's method, and our own script averages over energy, so counts and shares are approximate.", "A shell's centre is the mean energy of the middle 80% of its filled states, over all its element's atoms, and its marks are the means around their 10% and 90% points. Its count includes its share of the bonds, so a formally empty shell has one too.", "Energies are from the Fermi level, and states are counted down to −12 eV, or −17 for Al 3p. A shell may have gaps between its marks, so its centre is a mean and needn't be a level. Weight in a distant band can pull a mark far out, and the centre too.", "Densities of states are of both spins, and are converged to about 5%, except beside narrow peaks and in dips. Those at the Fermi level are averaged over about 0.1 eV, so beside a steep edge they take in its tail.", "The rest of the states lies in shells that aren't named, such as most elements' outer s, or in no orbital, as between the atoms. Most metals' empty p shells aren't projected on, so their neighbours' counts and shares take in part of that weight.", "The remaining notes are on the crystal's structure and ground state.", "r²SCAN puts the magnetic metals Cr, Fe and Co too low in energy beside many of their compounds, so one that has been made can seem unstable, most of all where that element is among its competing phases.", "r²SCAN can give a metal moments that are too large, or that the real one lacks, and can choose the wrong order."], "structure": {"cell": {"a": 13.257, "b": 3.411, "c": 5.116, "beta": 103}, "sites": [["Fe", "4i", 0.1999, 0, 0.3352], ["Ni", "4i", 0.0005, 0, 0.2479], ["Ni", "4i", 0.2028, 0, 0.8514], ["Ni", "4i", 0.4016, 0, 0.9443], ["Al", "4i", 0.3991, 0, 0.4364]], "relaxed_in": "r²SCAN", "starting_structure": "a calculated one from the Alexandria database"}, "values": {"filled_shells": {"Fe 3d": {"electrons_per_atom": 6.7, "centre_eV": -3.08, "lower_mark_eV": -4.9, "upper_mark_eV": -0.9}, "Ni 3d": {"electrons_per_atom": 8.9, "centre_eV": -2.13, "lower_mark_eV": -4.0, "upper_mark_eV": -0.7}, "Al 3p": {"electrons_per_atom": 2.6, "centre_eV": -4.3, "lower_mark_eV": -7.5, "upper_mark_eV": -1.4}}, "states_at_the_fermi_level_per_eV_per_atom": 0.78, "mean_states_per_eV_per_atom_in_ranges_from_the_fermi_level": {"−1.5 to 0 eV": 1.48, "−0.3 to 0 eV": 0.76, "0 to 0.3 eV": 0.7, "0 to 1.5 eV": 0.62}, "shares_at_the_fermi_level_percent": {"Ni 3d": 65, "Fe 3d": 19, "Al 3p": 6, "the rest": 10}, "states_at_the_fermi_level_per_eV_per_atom_of_its_element": {"Fe 3d": 0.72, "Ni 3d": 0.85, "Al 3p": 0.22}}, "ground_state": {"method": "r²SCAN", "program": "our DFT code", "energy_above_hull_meV_per_atom": 112, "magnetic_order": "ferromagnetic"}, "notes_on_the_results": {"notes": ["Within 1.5 eV of the Fermi level the density of states, per eV and atom and averaged over about 0.1 eV, is highest (2.36) at −1.35 eV. Within 1.5 eV of the Fermi level it is lowest (0.49) at the upper end of that range."]}, "run_times": {"this_property": ["Our DFT code, r²SCAN single point with density of states (10 atoms, 847 k-points, 5,200-point k-mesh for the density of states, spin-polarised): 4.6 min on 16 vCPUs (Intel Xeon)."]}}